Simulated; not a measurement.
{"formula": "Ca3Mg2Pd4", "space_group": "C2/m", "property": "electric field gradients and quadrupole couplings", "method": {"name": "r²SCAN", "program": "our DFT code", "known_error": "In our tests on 74 crystals, 83 quadrupole couplings of various elements lay typically 10% from the measured ones, and within 25% four times in five, though small ones can be far off."}, "notes": ["The gradients are for atoms at rest. Vzz is the tensor's principal value of largest size. A coupling is the size of eQVzz/h, for the isotope's tabulated quadrupole moment Q (Stone, IAEA, INDC(NDS)-0833, 2021). A site's number counts its element's sites in the structure's order."], "caution": "Some of these results are doubtful; see the notes after them.", "structure": {"cell": {"a": 10.393, "b": 4.392, "c": 8.818, "beta": 97.94}, "sites": [["Ca", "2a", 0, 0, 0], ["Ca", "4i", 0.3749, 0, 0.6145], ["Mg", "4i", 0.3213, 0, 0.2148], ["Pd", "4i", 0.0881, 0, 0.631], ["Pd", "4i", 0.2771, 0, 0.9093]], "relaxed_in": "r²SCAN", "starting_structure": "a calculated one from the Alexandria database"}, "values": {"sites": {"Ca1": {"Vzz_1e21_V_per_m2": -2.68, "asymmetry": 0.64, "isotope": "43Ca", "quadrupole_coupling_size_MHz": 2.64, "highest_NQR_line_MHz": 0.542}, "Ca2": {"Vzz_1e21_V_per_m2": -2.17, "asymmetry": 0.55, "isotope": "43Ca", "quadrupole_coupling_size_MHz": 2.14, "highest_NQR_line_MHz": 0.444}, "Mg": {"Vzz_1e21_V_per_m2": 2.21, "asymmetry": 0.57, "Vzz_axis": "at 80° to its shortest bond (to Pd)", "isotope": "25Mg", "quadrupole_coupling_size_MHz": 10.7, "highest_NQR_line_MHz": 3.03}, "Pd1": {"Vzz_1e21_V_per_m2": -9.91, "asymmetry": 0.19, "isotope": "105Pd", "quadrupole_coupling_size_MHz": 158, "highest_NQR_line_MHz": 47.1}, "Pd2": {"Vzz_1e21_V_per_m2": 5.16, "asymmetry": 0.15, "isotope": "105Pd", "quadrupole_coupling_size_MHz": 82.4, "highest_NQR_line_MHz": 24.6}}}, "ground_state": {"method": "r²SCAN", "program": "our DFT code", "energy_above_hull_meV_per_atom": 44, "magnetic_order": "none"}, "notes_on_the_results": {"notes": ["The gradient at Pd1 and Pd2 is what is left of large parts that cancel. In our repeats of gradients over 0.3 × 10²¹ V/m² that passed our other checks, our DFT code's and VASP's sizes differed by over a quarter at 3 of 36 sites of Pd and 12 of 55 of Pt.", "At Ca1, Ca2, Pd1 and Pd2, a coarser mesh of k-points may change the gradient by up to a quarter, or by 0.04 × 10²¹ V/m² where it is small."]}, "run_times": {"this_property": ["Our DFT code, r²SCAN single point with electric field gradients, 2 runs (9 atoms): 19 s (1,080 k-points) and 26 s (2,240 k-points) on 16 vCPUs (AMD EPYC)."]}}